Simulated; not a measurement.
{"material": "amorphous SiO₂/largely crystalline HfO₂ with an oxide layer of 75% Ca and 25% Na", "family": "dipole layers between amorphous silica and largely crystalline hafnia", "design": {"dopant": "Ca", "codopant": "Na", "share": 25}, "added_cations_1e14_per_cm2": {"Ca": 5.44, "Na": 1.81}, "method": "Learned potentials made this structure. NEP89 quenched the two films, and PET-MAD relaxed them, and then, with every mass set to 25 u, melted the middle of the stack at 5000 K, held it at 3200 K for 4.5 ps, cooled it to 1400 K in 9 ps and then to 100 K, and relaxed it. r²SCAN at 500 eV (PAW, Γ point, dipole correction) then relaxed it for up to 12 steps, towards 0.12 eV/Å. Atoms tagged 0 stayed where the potentials put them, and those tagged 2 moved as one body. The undoped stacks' and crystalline oxides' values were calculated beforehand in the DFT code, with the same PAW files. A threshold shift is the vacuum step of a blank, which is the same stack with a layer of HfO₂, less this stack's.", "check_against_measurements": "This method missed its check: for six elements, differences between mean shifts were 0.32 V off, where 0.25 was allowed and predicting no change gives 0.44. That supports a large change's direction, and not its size. The other quantities are unchecked. No measured shift was compared for Ca. No measured shift was compared for Na.", "limits": "There is no silicon channel, gate metal or fixed charge, and the layer was put at the interface by hand. The potentials have no explicit long-range electrostatics. PET-MAD's energies favour large dipoles more than r²SCAN's do, so it probably exaggerates differences between layers. The slab's free faces can set its gap. The melt's height is fixed by an assumed volume for each oxide, which the added thickness mostly repeats.", "note": "This is one small glass. Its step scatters from glass to glass by 0.6 to 1.2 V, depending on the layer, so only the mean of many is a prediction. A state's shares are as the DFT code divides it among the atoms, and another division would give other shares.", "zero_of_the_shifts": "The blank only adds HfO₂ to HfO₂, which should shift nothing, yet its vacuum step lies 0.26 ± 0.05 V from that of the stack with no layer, for an unknown cause. So the zero of these shifts is unsure by about that much, and those from the blank were mostly more negative than the measured ones.", "threshold_shift_of_all_cells_V": {"mean": -1.138, "standard_error": 0.086, "cells": 128, "mean_from_the_stack_with_no_layer": -0.874}, "r2SCAN": {"vacuum_step_hafnia_less_silica_eV": -1.335, "slab_gap_eV": 3.254, "highest_filled_state_shares": {"Si": 0.05, "O": 0.94, "Hf": 0.0, "Na": 0.01, "Ca": 0.0}, "lowest_empty_state_shares": {"Si": 0.02, "O": 0.4, "Hf": 0.47, "Na": 0.0, "Ca": 0.11}, "threshold_shift_V": -0.97, "largest_force_left_eV_per_angstrom": 0.703, "dopants": {"Ca": {"effective_coordination_number": 5.36, "oxygen_bond_angstrom": 2.369, "share_of_its_oxygens_on_Si": 0.32, "share_of_its_oxygens_on_Hf": 0.73}, "Na": {"effective_coordination_number": 3.4, "oxygen_bond_angstrom": 2.296, "share_of_its_oxygens_on_Si": 0.71, "share_of_its_oxygens_on_Hf": 0.29}}, "Si_O_Si_bridges": 43, "oxygens_on_one_Si": 10, "O_O_bonds": 0}, "structure_from_the_learned_potentials": {"cell_angstrom": [10.5, 10.5, 29.0], "elements": "Si O Si Si Si O O Si O O Si O O O O O Si O Si O O O O Si O Si Si O O O O Si O O O Si Si Si O O O Si Si Si Si O Si O O O O O O Si O O Si O O O O O O O O O Si O O Si O O Hf Hf O O O O Hf O Hf O O O O O O O Hf O O O O Hf Hf O O O Hf Hf O O Hf Hf O O O Hf O O O O O O O Hf Hf O Hf O O O O O O O O Hf O Hf O Hf Hf O O Hf O Hf O Hf O Hf Hf O Na O O O Ca Na Ca O O O O Ca Ca Ca Ca", "tags": "000101000001100001110101011000110100001110110110101011000011010011101011212221211122111211212222122122212211221122212211112211121211211221221111111111111111111", "positions_angstrom": [[4.517, 4.554, 6.478], [3.075, 4.313, 7.171], [4.161, 9.939, 6.495], [7.042, 9.104, 12.857], [8.043, 7.101, 6.561], [5.816, 1.512, 11.881], [4.951, 3.144, 5.821], [3.866, 0.668, 8.976], [1.1, 3.578, 8.838], [8.564, 9.489, 8.926], [5.426, 1.963, 6.838], [8.215, 0.674, 10.849], [7.942, 2.766, 12.394], [9.339, 2.092, 8.566], [1.422, 2.11, 6.731], [8.844, 5.83, 5.964], [1.598, 0.598, 7.311], [2.97, 7.953, 14.324], [4.768, 0.276, 11.976], [7.972, 8.69, 11.554], [9.036, 8.365, 6.623], [3.82, 0.35, 13.246], [6.899, 2.22, 7.404], [9.006, 4.53, 14.929], [2.257, 0.732, 8.79], [4.269, 5.91, 10.743], [8.765, 9.671, 10.527], [7.51, 6.721, 8.058], [4.508, 1.939, 8.192], [8.569, 0.456, 6.669], [2.523, 5.533, 13.301], [0.55, 9.118, 12.32], [5.689, 4.797, 7.585], [5.626, 9.417, 12.123], [2.621, 10.382, 6.276], [6.006, 6.187, 8.357], [9.541, 4.578, 6.68], [8.461, 1.982, 7.185], [4.29, 4.491, 11.617], [5.722, 6.056, 9.947], [10.36, 9.487, 10.88], [9.264, 9.726, 7.459], [1.437, 1.78, 13.139], [3.337, 4.096, 12.854], [1.624, 3.633, 7.285], [1.774, 8.048, 12.038], [7.392, 1.311, 12.091], [5.227, 0.574, 6.023], [4.223, 7.038, 12.014], [0.638, 4.596, 6.42], [10.371, 2.175, 12.969], [5.017, 7.252, 7.636], [1.305, 0.095, 12.829], [2.879, 7.125, 12.9], [9.304, 4.631, 8.313], [4.519, 5.859, 5.487], [5.155, 7.275, 6.01], [0.322, 10.137, 7.504], [6.986, 8.21, 14.16], [3.037, 6.15, 9.825], [6.736, 7.377, 5.626], [2.266, 2.918, 12.346], [4.384, 8.617, 5.588], [4.37, 9.854, 8.134], [9.438, 4.653, 13.304], [9.827, 3.629, 10.788], [9.434, 3.378, 12.335], [8.979, 3.137, 6.163], [4.081, 3.409, 14.117], [10.008, 3.449, 9.198], [4.022, 0.334, 10.535], [8.375, 3.096, 15.275], [3.743, 2.99, 21.993], [2.082, 6.938, 19.33], [8.986, 1.579, 21.508], [3.745, 1.617, 23.467], [1.996, 4.108, 21.691], [3.749, 8.22, 19.8], [0.244, 2.993, 21.988], [0.294, 7.792, 19.81], [3.685, 9.516, 17.92], [0.246, 2.328, 19.738], [5.491, 1.579, 21.507], [3.741, 6.877, 23.438], [3.619, 0.169, 16.21], [3.769, 5.735, 19.744], [1.742, 5.268, 18.313], [1.998, 9.364, 21.679], [5.596, 1.536, 19.184], [7.237, 7.876, 19.79], [7.243, 4.438, 23.512], [10.328, 7.471, 17.26], [3.74, 4.435, 23.513], [0.246, 8.247, 21.959], [5.491, 5.586, 23.077], [8.992, 4.104, 21.696], [10.39, 4.867, 15.729], [3.749, 9.673, 23.497], [8.996, 0.323, 23.085], [0.119, 9.402, 17.402], [5.491, 4.105, 21.701], [0.245, 4.438, 23.506], [7.246, 8.244, 21.963], [3.695, 4.337, 18.304], [0.242, 6.877, 23.431], [5.489, 6.832, 21.485], [3.773, 2.879, 19.818], [9.054, 6.966, 18.966], [5.5, 9.362, 21.682], [1.995, 6.837, 21.481], [9.02, 5.104, 18.703], [7.158, 2.786, 19.783], [7.24, 1.619, 23.468], [0.247, 9.675, 23.497], [0.245, 1.618, 23.458], [7.315, 9.397, 18.057], [3.747, 8.245, 21.961], [7.24, 6.878, 23.44], [8.801, 1.351, 19.458], [8.742, 2.161, 17.7], [9.271, 9.941, 18.85], [0.911, 9.776, 15.632], [8.987, 6.834, 21.482], [7.25, 9.674, 23.502], [5.529, 5.485, 17.951], [3.287, 4.558, 16.301], [5.016, 2.775, 17.396], [1.995, 5.586, 23.07], [7.772, 7.487, 17.403], [7.24, 2.991, 21.994], [7.061, 0.196, 19.695], [5.378, 6.961, 19.335], [8.993, 5.585, 23.072], [1.947, 1.692, 14.688], [5.357, 8.339, 17.76], [5.498, 0.323, 23.086], [1.999, 1.581, 21.506], [3.498, 2.626, 15.882], [8.996, 9.362, 21.68], [1.999, 0.323, 23.083], [2.495, 7.917, 17.543], [2.123, 1.53, 19.366], [2.614, 9.994, 14.657], [8.677, 9.836, 16.409], [2.582, 8.228, 9.634], [3.922, 0.388, 19.356], [10.088, 8.668, 13.474], [7.873, 5.626, 15.345], [7.361, 4.061, 17.624], [9.754, 0.251, 14.402], [6.093, 6.804, 15.933], [6.066, 0.374, 17.445], [2.272, 2.593, 17.642], [7.576, 0.198, 13.332], [1.639, 10.329, 18.427], [7.487, 1.238, 15.885], [8.97, 7.678, 15.236], [1.678, 6.205, 16.036], [0.085, 3.713, 17.722]]}, "structure_after_r2SCAN": {"cell_angstrom": [10.5, 10.5, 29.0], "elements": "Si O Si Si Si O O Si O O Si O O O O O Si O Si O O O O Si O Si Si O O O O Si O O O Si Si Si O O O Si Si Si Si O Si O O O O O O Si O O Si O O O O O O O O O Si O O Si O O Hf Hf O O O O Hf O Hf O O O O O O O Hf O O O O Hf Hf O O O Hf Hf O O Hf Hf O O O Hf O O O O O O O Hf Hf O Hf O O O O O O O O Hf O Hf O Hf Hf O O Hf O Hf O Hf O Hf Hf O Na O O O Ca Na Ca O O O O Ca Ca Ca Ca", "tags": "000101000001100001110101011000110100001110110110101011000011010011101011212221211122111211212222122122212211221122212211112211121211211221221111111111111111111", "positions_angstrom": [[4.517, 4.554, 6.478], [3.075, 4.313, 7.171], [4.161, 9.939, 6.495], [7.131, 9.217, 12.768], [8.043, 7.101, 6.561], [5.913, 1.621, 11.678], [4.951, 3.144, 5.821], [3.866, 0.668, 8.976], [1.1, 3.578, 8.838], [8.564, 9.489, 8.926], [5.426, 1.963, 6.838], [8.357, 0.786, 10.805], [8.001, 2.861, 12.398], [9.339, 2.092, 8.566], [1.422, 2.11, 6.731], [8.844, 5.83, 5.964], [1.598, 0.598, 7.311], [3.059, 8.151, 14.249], [4.886, 0.373, 11.887], [8.111, 8.78, 11.52], [9.036, 8.365, 6.623], [4.056, 0.49, 13.239], [6.899, 2.22, 7.404], [9.274, 4.719, 14.815], [2.257, 0.732, 8.79], [4.253, 6.114, 10.65], [8.866, 9.771, 10.497], [7.51, 6.721, 8.058], [4.508, 1.939, 8.192], [8.569, 0.456, 6.669], [2.596, 5.72, 13.249], [0.658, 9.376, 12.283], [5.689, 4.797, 7.585], [5.741, 9.507, 11.968], [2.621, 10.382, 6.276], [6.006, 6.187, 8.357], [9.541, 4.578, 6.68], [8.461, 1.982, 7.185], [4.238, 4.667, 11.446], [5.732, 6.146, 9.933], [10.483, 9.625, 10.8], [9.264, 9.726, 7.459], [1.527, 1.958, 13.08], [3.36, 4.279, 12.716], [1.624, 3.633, 7.285], [1.783, 8.193, 12.016], [7.469, 1.416, 12.006], [5.227, 0.574, 6.023], [4.259, 7.207, 11.932], [0.638, 4.596, 6.42], [10.438, 2.271, 12.978], [5.017, 7.252, 7.636], [1.52, 0.294, 12.724], [2.939, 7.316, 12.834], [9.304, 4.631, 8.313], [4.519, 5.859, 5.487], [5.155, 7.275, 6.01], [0.322, 10.137, 7.504], [7.07, 8.261, 14.018], [3.032, 6.38, 9.73], [6.736, 7.377, 5.626], [2.257, 3.128, 12.251], [4.384, 8.617, 5.588], [4.37, 9.854, 8.134], [9.587, 4.802, 13.174], [9.858, 3.656, 10.769], [9.495, 3.458, 12.322], [8.979, 3.137, 6.163], [4.214, 3.555, 13.879], [10.008, 3.449, 9.198], [4.005, 0.411, 10.538], [8.479, 3.352, 15.146], [4.249, 3.354, 21.754], [2.636, 7.226, 19.132], [9.492, 1.943, 21.269], [4.251, 1.982, 23.229], [2.502, 4.472, 21.452], [4.283, 8.539, 19.57], [0.75, 3.357, 21.75], [0.824, 8.187, 19.5], [4.273, 9.93, 17.838], [0.729, 2.645, 19.524], [5.998, 1.943, 21.268], [4.247, 7.241, 23.2], [3.881, 0.5, 16.047], [4.288, 6.046, 19.489], [2.236, 5.589, 18.087], [2.504, 9.728, 21.44], [6.052, 1.868, 19.07], [7.707, 8.214, 19.614], [7.75, 4.802, 23.273], [10.68, 7.619, 17.014], [4.246, 4.799, 23.275], [0.753, 8.612, 21.721], [5.998, 5.95, 22.838], [9.498, 4.469, 21.458], [10.728, 4.886, 15.548], [4.255, 10.038, 23.259], [9.502, 0.687, 22.846], [0.938, 9.419, 17.492], [5.997, 4.47, 21.462], [0.752, 4.802, 23.267], [7.752, 8.608, 21.725], [4.192, 4.649, 18.028], [0.749, 7.242, 23.192], [5.995, 7.197, 21.246], [4.286, 3.244, 19.578], [9.499, 7.256, 18.761], [6.007, 9.726, 21.443], [2.502, 7.201, 21.242], [9.47, 5.396, 18.578], [7.645, 3.113, 19.578], [7.747, 1.984, 23.23], [0.754, 10.039, 23.259], [0.752, 1.983, 23.22], [7.648, 9.654, 17.76], [4.254, 8.609, 21.722], [7.747, 7.242, 23.201], [9.306, 1.588, 19.182], [9.14, 2.435, 17.485], [9.757, 10.197, 18.342], [1.084, 10.05, 15.646], [9.494, 7.198, 21.243], [7.756, 10.038, 23.264], [6.02, 5.682, 17.748], [3.769, 4.848, 16.052], [5.484, 2.964, 17.08], [2.501, 5.95, 22.831], [8.11, 7.694, 17.3], [7.747, 3.355, 21.756], [7.588, 0.529, 19.399], [5.929, 7.224, 19.069], [9.499, 5.949, 22.833], [2.122, 1.896, 14.596], [5.696, 8.469, 17.464], [6.005, 0.687, 22.847], [2.505, 1.945, 21.267], [3.799, 2.832, 15.694], [9.502, 9.727, 21.441], [2.505, 0.688, 22.844], [2.837, 8.335, 17.391], [2.632, 1.902, 19.194], [2.792, 10.219, 14.614], [8.25, 10.198, 15.982], [1.823, 8.086, 9.547], [4.39, 0.744, 19.358], [10.166, 9.07, 13.449], [8.264, 5.897, 15.292], [7.863, 4.351, 17.406], [9.844, 0.613, 14.588], [6.32, 6.904, 15.681], [6.048, 0.471, 17.488], [2.703, 2.941, 17.445], [7.582, 0.316, 13.242], [2.235, 10.682, 18.356], [7.243, 1.622, 15.698], [9.144, 8.066, 15.19], [1.966, 6.353, 15.808], [0.524, 4.005, 17.608]]}, "run_times": ["melt and quench of 2 cells with the learned potential PET-MAD, 64 runs (159 atoms): 2,047 to 5,089 s each on 4 vCPUs (AMD EPYC, Intel Xeon).", "r²SCAN relaxation, 128 runs (159 atoms): 94 to 1,174 s each on 16 vCPUs (AMD EPYC, Intel Xeon).", "HSE06 single point, 4 runs (159 atoms): 416 to 817 s each on 16 vCPUs (AMD EPYC, Intel Xeon)."]}